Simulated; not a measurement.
{"formula": "Rh2CuSn", "space_group": "Fm-3m", "property": "electron–phonon coupling and superconductivity", "method": {"name": "Harmonic phonons and their coupling to the electrons by linear response in r²SCAN, without spin–orbit coupling, and then the isotropic Eliashberg equations, with an assumed μ* of 0.13, the conventional value (arXiv:cond-mat/9604124), which we take at the phonons' root mean square energy", "program": "dft", "known_error": "In our tests on 39 superconductors it gave 0.3 to 5.5 times the measured transition temperature, and typically 1.3 times, on 20 its λ was typically 1.5 times the value inferred from experiment, and a few metals that hardly superconduct, or don't, got transitions of up to 12 K."}, "notes": ["The mesh of phonons stands for a supercell 13 Å wide. The electrons' smearing of 0.4 eV, with which the phonons were calculated, can hide a weak charge-density wave. For the sums over the Fermi surface, the phonons and their coupling were interpolated onto a much denser mesh.", "A transition temperature of zero means that none was found down to 0.1 K."], "caution": "Some of these results are doubtful; see the notes after them.", "structure": {"cell": {"a": 6.154}, "sites": [["Rh", "8c", 0.25, 0.25, 0.25], ["Cu", "4a", 0, 0, 0], ["Sn", "4b", 0.5, 0.5, 0.5]], "relaxed_in": "r²SCAN", "starting_structure": "a measured one from the Crystallography Open Database"}, "values": {"electron_phonon_coupling_lambda": 0.1, "lambda_by_the_element_that_moves": {"Rh": 0.06, "Cu": 0.02, "Sn": 0.03}, "three_lowest_branches_share_of_lambda_percent": 54, "most_strongly_coupled_share_of_the_zone_that_gives_half_of_lambda_percent": 33, "superconducting_temperature_K": 0.0, "superconducting_temperature_at_other_mu_star_K": {"0.10": 0, "0.16": 0}, "superconducting_temperature_anisotropic_K": 0.0, "sommerfeld_coefficient_with_phonon_enhancement_mJ_per_K2_per_mol_of_formula_units": 4.2, "states_of_both_spins_at_fermi_level_per_eV_per_atom": 0.4, "plasma_energy_eV": 5.1, "root_mean_square_fermi_speed_1e6_m_per_s": 0.6, "coupling_weighted_logarithmic_mean_phonon_energy_meV": 13, "coupling_weighted_root_mean_square_phonon_energy_meV": 17, "lambda_times_mean_square_phonon_energy_meV2": 29, "phonon_energy_below_which_half_of_lambda_lies_meV": 15, "highest_phonon_energy_meV": 30}, "ground_state": {"method": "r²SCAN", "program": "dft", "energy_above_hull_meV_per_atom": 0, "magnetic_order": "none"}, "notes_on_the_results": {"notes": ["With an eighth of the points on the mesh for the Fermi surface, λ comes out within 1%. The full mesh's density of states is within 3% of the converged one. The phonons' own mesh wasn't refined. The phonons were calculated directly at none of the wavevectors that would double the primitive cell, so an instability there could be missed."]}, "run_times": {"this_property": ["r²SCAN single point (4 atoms, 6×6×6 k-mesh): 6 s on 4 vCPUs (AMD EPYC).", "r²SCAN relaxation, 2 runs (4 atoms): 7 s (9×9×9 k-mesh, 2 steps) and 12 s (15×15×15 k-mesh, 4 steps) on 4 vCPUs (AMD EPYC).", "r²SCAN DFPT electron–phonon coupling with its ground state, Boltzmann resistivity and Eliashberg equations (4 atoms, 9×9×9 k-mesh, 3×3×3 q-mesh, 22×22×22 fine k- and q-mesh): 19 min on 16 vCPUs (AMD EPYC).", "Together these used 5.1 vCPU-hours."]}}